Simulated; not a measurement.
{"formula": "CrPSe4", "space_group": "C2/m", "property": "one free layer's structure and bands, and the energy to peel it off the crystal", "method": {"name": "r²SCAN+rVV10, with HSE06 for the gap that is marked so", "program": "dft", "known_error": "Layers with moments or a Hubbard U are all but untested against measurement, and in our tests of r²SCAN+rVV10 on others its exfoliation energies lay within the wide scatter of measurements for three crystals and 35% under the one measurement for a fourth, the gaps of 11 monolayers were on average a fifth narrower than tunnelling spectra give on a substrate (which itself narrows them), and the ionisation energies of three dichalcogenides were within 0.15 eV of the usual values on a substrate, so that with the narrow gaps their affinities came out 0.4 to 0.6 eV too large, while wide-gap BN's ionisation energy was 1.5 eV too small. Those tests were all without HSE06."}, "notes": ["The layer's values leave out spin–orbit coupling.", "The free layer keeps the order of spins that it has within the crystal, though the crystal as a whole is antiferromagnetic, and no other was tried.", "The shortest contact between the crystal's layers is Se–Se.", "The layer was relaxed with about 14 Å of vacuum between its images, keeping its symmetry, and wasn't tested for distortions or unstable vibrations. Its cell is converged to about 0.3% by its stress, with any steps made between relaxations in fixed cells.", "The space group and the ground state are the bulk crystal's, as are the sizes of the errors in the later notes, though their warnings about the method hold for the layer too.", "The remaining notes are on the crystal's structure and ground state.", "Without a U, the gap in r²SCAN+rVV10 of a compound with moments on an open d shell can be several times too narrow.", "r²SCAN+rVV10 can choose the wrong magnetic order, or give one to a crystal that really has none."], "caution": "Some of these results are doubtful; see the notes after them.", "values": {"exfoliation_energy_meV_per_Å2": 17.8, "exfoliation_energy_meV_per_atom": 65, "layer_band_gap_eV": 0.73, "layer_gap_is_direct": true, "layer_least_direct_gap_within_one_spin_eV": 1.12, "layer_valence_top_at": "Γ", "layer_conduction_bottom_at": "Γ", "layer_band_gap_hse06_eV": 1.38, "layer_ionisation_energy_eV": 5.62, "layer_electron_affinity_eV": 4.89, "layer_magnetic_order": "ferromagnetic", "layer_net_moment_μB_per_formula_unit": 3.0, "layer_thickness_between_outermost_nuclei_Å": 3.91, "layer_strain_when_freed_percent": {"least": -0.3, "greatest": -0.2}, "layer_spacing_in_the_crystal_Å": 6.42, "shortest_contact_between_layers_Å": 3.73}, "structure": {"free_layer": {"layer_group_in_its_standard_setting": "c2/m11", "cell": {"a": 6.898, "b": 6.898, "gamma": 113.37}, "columns": ["element", "x", "y", "height_Å", "moment_within_its_sphere_μB"], "atoms": [["Cr", 0.2467, 0.2467, 0.0, 2.86], ["Cr", 0.7533, 0.7533, 0.0, 2.86], ["P", 0.7938, 0.2062, -1.058, 0.03], ["P", 0.2062, 0.7938, 1.058, 0.03], ["Se", 0.1034, 0.3779, -1.956, -0.01], ["Se", 0.6221, 0.8966, -1.956, -0.01], ["Se", 0.5989, 0.4011, -1.297, -0.04], ["Se", 0.1242, 0.8758, -0.982, -0.07], ["Se", 0.8758, 0.1242, 0.982, -0.07], ["Se", 0.4011, 0.5989, 1.297, -0.04], ["Se", 0.3779, 0.1034, 1.956, -0.01], ["Se", 0.8966, 0.6221, 1.956, -0.01]], "relaxed_in": "r²SCAN+rVV10"}, "bulk_crystal": {"cell": {"a": 11.559, "b": 7.596, "c": 6.42, "beta": 91.39}, "sites": [["Cr", "4g", 0, 0.2457, 0], ["P", "4i", 0.2046, 0, 0.8396], ["Se", "4i", 0.1255, 0, 0.1568], ["Se", "4i", 0.3989, 0, 0.8004], ["Se", "8j", 0.1345, 0.2401, 0.6979]], "relaxed_in": "r²SCAN+rVV10", "starting_structure": "a calculated one, made by putting other elements into a structure from the Materials Project or the Crystallography Open Database and relaxing it with the learned potential PET-OMat"}}, "ground_state": {"method": "r²SCAN+rVV10", "program": "dft", "energy_above_hull_meV_per_atom": 0, "magnetic_order": "antiferromagnetic"}, "notes_on_the_results": {"notes": ["The edges of the layer's gap belong to opposite spins.", "Where the edges lie is less sure than the gap, since other valleys may come close.", "In HSE06, by the DFT code, at the same positions and without spin–orbit coupling, the layer's gap is 1.38 eV. The crystal's gap in HSE06 is 1.27 eV."]}, "run_times": {"this_property": ["r²SCAN+rVV10 single point, 10 runs (spin-polarised): from 13 s (12 atoms, 25 k-points, cell with vacuum) to 1.8 min (24 atoms, 75 k-points) on 16 vCPUs (AMD EPYC), summing to 11 min.", "r²SCAN+rVV10 relaxation in a fixed cell, 4 runs (12 atoms, 25 k-points, spin-polarised, cell with vacuum): from 16 s (5 steps) to 19 s (4 steps) on 16 vCPUs (AMD EPYC), summing to 68 s.", "r²SCAN+rVV10 single point with band energies, 2 runs (12 atoms, 25 k-points, spin-polarised, cell with vacuum): 21 s (bands at 28 k-points) and 54 s (bands at 85 k-points) on 16 vCPUs (AMD EPYC).", "HSE06 single point with band energies (12 atoms, 9 k-points, bands at 3 k-points, spin-polarised, cell with vacuum): 73 s on 16 vCPUs (AMD EPYC).", "HSE06 single point (24 atoms, 18 k-points, spin-polarised): 37 s on 32 vCPUs (AMD EPYC).", "Together these used 4.3 vCPU-hours."]}}